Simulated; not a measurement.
{"formula": "RbCuPaS3", "space_group": "Cmcm", "property": "magnetic ordering temperature, exchange couplings and magnons", "method": {"name": "r²SCAN linear response, with a classical Monte Carlo", "program": "The DFT code and UppASD 6.0.2", "known_error": "Our tests had too few crystals with such spins to give its error."}, "notes": ["The spins are turned slightly, with all the electrons free to relax, and the energy is mapped on E = −Σ J e·e over pairs of unit vectors, so a positive J favours parallel spins.", "The response is on a k-mesh of 48 points, with 252 empty bands and a smearing of 0.05 eV.", "The Curie–Weiss temperature is much rougher than an ordering temperature, and can have the wrong sign where couplings compete.", "With the same couplings, quantum spins S would have mean-field and Curie–Weiss temperatures (S + 1)/S times as large as these classical ones.", "The remaining notes are on the crystal's structure and ground state.", "Few compounds of Pa have been made, so a missing competing phase is likelier than usual.", "A partly filled 5f shell has several states in r²SCAN, and a calculation can end in one that is up to 0.1 eV per atom above the lowest, with another gap and another ranking of the magnetic orders.", "r²SCAN puts the filled 5f levels of protactinium too high and the empty ones too low, so the real gap may be much wider than r²SCAN's.", "With spin–orbit coupling a gap in r²SCAN+rVV10 is usually too narrow, so it needn't be nearer the real one than the gap without.", "r²SCAN+rVV10 can choose the wrong magnetic order, or give one to a crystal that really has none."], "caution": "Some of these results are doubtful; see the notes after them.", "values": {"neel_temperature_K": null}, "structure": {"cell": {"a": 4.025, "b": 14.291, "c": 10.408}, "sites": [["Rb", "4c", 0, 0.2587, 0.25], ["Cu", "4c", 0, 0.5348, 0.25], ["Pa", "4a", 0, 0, 0], ["S", "4c", 0, 0.9427, 0.25], ["S", "8f", 0, 0.3778, 0.5634]], "relaxed_in": "r²SCAN+rVV10", "starting_structure": "a calculated one from the Open Quantum Materials Database"}, "ground_state": {"method": "r²SCAN+rVV10", "program": "dft", "energy_above_hull_meV_per_atom": 0, "magnetic_order": "antiferromagnetic"}, "notes_on_the_results": {"notes": ["Because of the f moments of Pa, none of the figures below is given as a value.", "In this calculation it is an insulator. Its spins are Pa 1.00 μB, with what they induce around them. Spin–orbit coupling is left out, and the functional describes the f moments of Pa badly, so what follows may be far from the truth.", "The chief couplings in meV, each with the first atom's number of such neighbours and how their spins lie: Pa–Pa −0.91 (2 at 4.03 Å, opposed), −0.78 (2 at 5.20 Å, opposed), +0.20 (4 at 6.58 Å, parallel), +0.02 (4 at 7.42 Å, half opposed), −0.12 (2 at 8.05 Å, parallel).", "All of one atom's couplings add up to: Pa +4.01 meV. In such a sum each counts as positive where it favours this order. The model fades them out between 7 and 14 Å, and each sum is of the faded ones, though the chief couplings are given whole. In the model, parallel spins lie 3.4 meV per spin above this order, with the structure held.", "In the model this order is stable against every small turn, so no spiral, canting or other order lies lower.", "In a classical Monte Carlo (UppASD) it orders at 6.3 K, against 16 K in mean field. In one direction its order has next to no stiffness, since its layers or chains are hardly coupled or since couplings cancel, and a lone layer or chain of such spins never quite orders. So the Monte Carlo's figure is only an estimate: the temperature at which the order spreads across the finite sample that was simulated, or across one of its layers. Whether and where the real crystal orders would depend on its anisotropy and on quantum fluctuations, which are left out. The Curie–Weiss temperature is −11 K for these classical spins.", "Magnons, by UppASD's linear spin-wave theory without anisotropy: their band is 10 meV wide, and long waves travel at 4.4 km/s in the fastest direction. The long waves' speed in the slowest direction couldn't be settled.", "In our tests this response put near neighbours' couplings up to about 4 meV too far in favour of the order that it started from. With couplings as weak as these, that can decide whether the order is stable, and raise its temperature and its magnons' energies and speeds.", "The remaining notes are on the crystal's structure and ground state.", "The ground state's moments on protactinium are the spins alone, without the orbital moments that spin–orbit coupling brings. The real moments on protactinium, and their order, may be quite different, or they may vanish."]}, "run_times": {"this_property": ["r²SCAN single point (24 atoms, 36 k-points, spin-polarised, light settings): 36 s on 16 vCPUs (Intel Xeon).", "r²SCAN single point with exchange couplings (24 atoms, 48 k-points, spin-polarised): 9.8 min on 32 vCPUs (Intel Xeon).", "UppASD, classical Heisenberg Monte Carlo temperature scan with the model's ground state and spin waves (4 spins and 164 couplings per cell, supercells of some thousands of spins): 40 s on 16 vCPUs (Intel Xeon).", "Together these used 5.5 vCPU-hours."]}}